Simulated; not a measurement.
{"formula": "In2Se", "space_group": "Cmcm", "property": "optical response and colour of a metal", "method": {"name": "r²SCAN+rVV10", "program": "dft", "known_error": "In our tests on 21 metals, its reflectance near 633 nm missed the measured one by 4 percentage points in the median, but by 19 to 28 in copper, TiN and AuAl₂, and in an earlier test by 38 in VN."}, "notes": ["The spectrum is that of independent particles, without local fields or spin–orbit coupling. The free electrons' damping isn't calculated, but taken as 0.1 eV. The transitions between bands are smeared by 0.1 eV, and their lifetimes, which would smooth peaks and dips, are left out.", "A reflectance is a flat surface's at normal incidence, and the colour is that of its mirror reflection in daylight. They and ε are means over polarisations. The film is free-standing and has that mean ε, and the sunlight is AM1.5G. The sphere is far smaller than the wavelength, and a value for a range is a mean over photon energy. The dip is the lowest clear local minimum from 390 to 750 nm, and its place is only rough.", "The lowest plasmon is taken as the first energy at which ε₁ rises through zero with an ε₂ under 2, or under 5 if that zero is sharp. The strongest peak of energy loss can lie far higher. Over 8 eV ε₁ often grazes zero, so the plasmon can be many eV wide, and another zero could have counted. Its energy hasn't been tested against measurement."], "values": {"unscreened_plasma_energy_of_free_electrons_eV": 3.86, "least_unscreened_plasma_energy_over_polarisations_eV": 2.98, "polarisation_of_plasmon_and_onset": "along c", "lowest_plasmon_eV": 13.06, "interband_onset_eV": null, "reflectance_percent": {"450 nm": 52, "550 nm": 55, "633 nm": 53, "650 nm": 53}, "permittivity_at_633_nm": {"ε1": 4.3, "ε2": 24}, "dip_in_reflectance": {"wavelength_nm": 450, "reflectance_percent": 52}, "interband_ε2": {"0.5 eV": 12, "0.75 eV": 18, "1 eV": 20, "1.25 eV": 26, "1.5 eV": 29, "2 eV": 23, "3 eV": 19, "5 eV": 5.2}, "colour_CIELAB": {"L*": 79, "a*": -1, "b*": 1, "C*": 1}, "sunlight_absorbed_by_an_opaque_piece_percent": 45, "daylight_through_a_10_nm_film_percent": 20, "width_of_hyperbolic_range_eV": 0.0, "absorption_of_a_small_sphere_in_water_um2_per_um3": {"400 to 700 nm": 12, "700 to 1350 nm": 4.6}, "mean_interband_ε2_from_800_to_2500_nm": 22}, "structure": {"cell": {"a": 4.102, "b": 12.685, "c": 6.046}, "sites": [["In", "4c", 0, 0.0151, 0.25], ["In", "4c", 0, 0.3334, 0.25], ["Se", "4c", 0, 0.6768, 0.25]], "relaxed_in": "r²SCAN+rVV10", "starting_structure": "a calculated one from the Alexandria database"}, "ground_state": {"method": "r²SCAN+rVV10", "program": "dft", "energy_above_hull_meV_per_atom": 35, "magnetic_order": "none"}, "notes_on_the_results": {"notes": ["The free electrons' plasma energy is 3.86 eV (3.9 along a, 3.0 along b and 4.6 along c). The plasmon is given for light polarised along c, where the crystal conducts best. That polarisation's ε₁ first rises through zero at 0.93 eV, but with an ε₂ of 20 that is too damped to count as a plasmon. The lowest zero that is sharp, or has little loss, is the plasmon at 13.06 eV.", "Up to 8 eV, the mean ε₂ of the transitions between bands has a local peak of 29 at 1.4 eV. For light polarised along c, the ε₂ of the transitions between bands is already over 1 at 0.3 eV, the lowest energy that is looked at, so no onset is given. A clear window, in which it stays under 1 just above the plasmon, is looked for only where the plasmon lies under 5 eV.", "At 633 nm, by axis, ε is 2.5 + 28i along a, 5.6 + 27i along b and 4.8 + 17i along c. Depending on the polarisation, it reflects 58% along a, 56% along b and 47% along c, a contrast of 11 points.", "The absorption of a small sphere of it in water has no strong, clear peak between 0.5 and 5 eV, but rises to 98 μm² per μm³ by 5 eV. The sphere's plasmon needs ε₁ near −3.5 and a small ε₂.", "From 2.04 eV to 2.87 eV, ε₁ is negative for one polarisation and positive for another, and that is the widest of several such stretches. But to count as hyperbolic it has to be larger in size than ε₂ in both, and no such range is 0.05 eV wide. Within that stretch it comes nearest at 2.52 eV, where ε is −1.3 + 19i along a, 3.6 + 22i along b and −3.2 + 19i along c."]}, "run_times": {"this_property": ["r²SCAN+rVV10 single point with independent-particle optics (6 atoms, 384 k-points, 44 empty bands, k·p interpolation between the k-points): 18 min on 4 vCPUs (Intel Xeon)."]}}